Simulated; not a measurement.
{"material": "amorphous SiO₂/largely crystalline HfO₂ with an oxide layer of 75% Gd and 25% Ca", "family": "dipole layers between amorphous silica and largely crystalline hafnia", "design": {"dopant": "Gd", "codopant": "Ca", "share": 25}, "added_cations_1e14_per_cm2": {"Ca": 1.81, "Gd": 5.44}, "method": "Learned potentials made this structure. NEP89 quenched the two films, and PET-MAD relaxed them, and then, with every mass set to 25 u, melted the middle of the stack at 5000 K, held it at 3200 K for 4.5 ps, cooled it to 1400 K in 9 ps and then to 100 K, and relaxed it. r²SCAN in VASP at 420 eV (PAW, Γ point, dipole correction) then relaxed it for up to 12 steps, towards 0.12 eV/Å. Atoms tagged 0 stayed where the potentials put them, and those tagged 2 moved as one body. A threshold shift is the vacuum step of a blank, which is the same stack with a layer of HfO₂, less this stack's. The learned potential is poor for open 4f shells, so it melted Y in place of Gd, and only the DFT relaxation tells the two apart. There Gd is trivalent, with its 4f electrons held in the core, so their levels are left out of the gap. Our DFT code has no PAW file of Eu, Gd or Yb with 4f in the core, so VASP calculated these cells. The undoped ones are our DFT code's.", "check_against_measurements": "This method missed its check: for six elements, differences between mean shifts were 0.32 V off, where 0.25 was allowed and predicting no change gives 0.44. That supports a large change's direction, and not its size. The other quantities are unchecked. No measured shift was compared for Ca. Measured with Gd alone, in other stacks: about −0.35 V from a cap of unknown dose, though +0.11 V without the gate's silicon overlayer (Caraveo-Frescas et al., Applied Physics Letters, 2012).", "limits": "There is no silicon channel, gate metal or fixed charge, and the layer was put at the interface by hand. The potentials have no explicit long-range electrostatics. PET-MAD's energies favour large dipoles more than r²SCAN's do, so it probably exaggerates differences between layers. The slab's free faces can set its gap. The melt's height is fixed by an assumed volume for each oxide, which the added thickness mostly repeats.", "note": "This is one small glass. Its step scatters from glass to glass by 0.6 to 1.2 V, depending on the layer, so only the mean of many is a prediction. A state's shares are of its weight inside VASP's PAW spheres, and another division would give other shares.", "zero_of_the_shifts": "The blank only adds HfO₂ to HfO₂, which should shift nothing, yet its vacuum step lies 0.26 ± 0.05 V from that of the stack with no layer, for an unknown cause. So the zero of these shifts is unsure by about that much, and those from the blank were mostly more negative than the measured ones.", "threshold_shift_of_all_cells_V": {"mean": -0.67, "standard_error": 0.079, "cells": 127, "mean_from_the_stack_with_no_layer": -0.409}, "r2SCAN": {"vacuum_step_hafnia_less_silica_eV": -0.918, "slab_gap_eV": 4.41, "highest_filled_state_shares": {"O": 0.9, "Si": 0.0, "Hf": 0.03, "Ca": 0.02, "Gd": 0.05}, "lowest_empty_state_shares": {"O": 0.13, "Si": 0.0, "Hf": 0.87, "Ca": 0.0, "Gd": 0.0}, "threshold_shift_V": -0.51, "largest_force_left_eV_per_angstrom": 0.513, "dopants": {"Ca": {"effective_coordination_number": 4.11, "oxygen_bond_angstrom": 2.352, "share_of_its_oxygens_on_Si": 0.67, "share_of_its_oxygens_on_Hf": 0.33}, "Gd": {"effective_coordination_number": 5.45, "oxygen_bond_angstrom": 2.3, "share_of_its_oxygens_on_Si": 0.56, "share_of_its_oxygens_on_Hf": 0.41}}, "Si_O_Si_bridges": 41, "oxygens_on_one_Si": 14, "O_O_bonds": 0}, "structure_from_the_learned_potentials": {"cell_angstrom": [10.5, 10.5, 29.0], "elements": "O Si Si Si O O O Si O O O Si Si O Si O Si Si Si O Si O O Si O O O Si Si O O O O O Si O O Si O O Si O O O O Si O O Si O O O O Si O Si O O O Si Si O O Si O O O O O O O O O O O O O O O Hf O O O Hf O O O Hf O O Hf O Hf O O O O Hf O O O Hf O O Hf O O Hf Hf Hf O O O Hf O Hf O O O O O Hf Hf Hf Hf O O O Hf Hf O O Hf O O O Hf Hf Hf O Hf O O O O O Ca O Gd O Gd Gd O Ca O O Gd Gd O Gd O O O", "tags": "0011110000011011100100011010011000111010011111001101010011111000110111101221211111121212122121112112222112212112212122121212211112221222112122211111111111111111111", "positions_angstrom": [[3.377, 3.662, 5.815], [4.443, 4.417, 6.799], [7.921, 6.122, 9.314], [7.313, 9.955, 15.91], [5.726, 8.088, 10.844], [2.777, 4.465, 13.51], [4.053, 10.207, 8.263], [3.452, 9.07, 7.26], [10.32, 10.194, 5.628], [0.429, 7.787, 6.911], [9.6, 4.135, 7.126], [4.383, 8.679, 11.501], [4.945, 0.162, 9.492], [0.727, 4.237, 5.171], [7.782, 4.914, 14.2], [4.261, 10.208, 10.903], [1.466, 8.066, 11.238], [1.226, 7.245, 8.26], [0.24, 4.218, 8.245], [4.769, 2.878, 13.197], [5.361, 7.169, 6.743], [0.87, 9.965, 8.083], [9.397, 2.346, 5.137], [6.53, 8.319, 9.448], [0.872, 1.05, 10.005], [4.699, 8.564, 6.356], [8.452, 2.625, 10.837], [9.644, 3.925, 5.539], [10.428, 0.563, 8.758], [1.395, 9.652, 11.711], [8.985, 0.28, 9.49], [4.219, 6.012, 6.676], [7.773, 5.666, 7.77], [6.551, 6.678, 5.751], [0.772, 0.686, 11.597], [5.845, 3.594, 10.605], [0.038, 3.443, 9.605], [0.819, 9.331, 6.583], [4.307, 8.726, 13.091], [2.749, 7.837, 8.098], [1.814, 3.294, 6.017], [8.068, 7.753, 9.47], [1.517, 1.606, 12.67], [9.327, 5.314, 14.427], [7.038, 0.74, 14.946], [3.843, 3.965, 12.384], [6.019, 4.172, 6.406], [0.948, 5.666, 8.356], [8.505, 0.961, 10.898], [7.114, 0.608, 11.587], [9.992, 1.498, 7.505], [1.004, 7.216, 12.536], [1.41, 1.772, 5.607], [4.503, 3.238, 9.725], [2.364, 9.515, 6.132], [7.235, 5.285, 6.261], [3.086, 7.754, 11.087], [4.892, 1.738, 9.367], [0.792, 7.77, 9.782], [9.531, 3.864, 10.786], [6.199, 4.934, 11.453], [4.112, 3.984, 8.323], [5.928, 7.349, 8.271], [10.37, 1.303, 5.923], [9.036, 5.28, 10.097], [10.221, 4.034, 12.174], [1.483, 3.366, 7.615], [9.681, 0.597, 11.983], [6.36, 9.906, 9.177], [6.629, 5.876, 10.261], [3.359, 3.489, 10.89], [8.346, 4.826, 5.144], [10.306, 1.697, 18.077], [3.386, 5.309, 22.045], [10.385, 0.058, 22.042], [8.696, 1.321, 20.199], [6.884, 7.837, 21.855], [4.136, 7.63, 15.667], [3.289, 9.254, 18.171], [3.474, 7.911, 19.712], [5.044, 6.596, 20.165], [5.029, 4.881, 16.542], [0.589, 9.29, 19.661], [10.386, 3.835, 23.431], [1.657, 6.403, 15.659], [8.634, 2.542, 23.802], [8.333, 3.395, 18.656], [1.635, 1.172, 22.325], [0.812, 9.872, 17.02], [5.134, 7.794, 23.81], [3.386, 3.834, 23.427], [0.613, 7.195, 17.784], [5.137, 1.171, 22.325], [5.419, 3.759, 19.558], [1.748, 6.8, 20.26], [1.863, 8.817, 14.763], [3.384, 2.583, 21.841], [2.142, 8.265, 16.671], [1.579, 1.973, 20.128], [1.639, 4.982, 23.861], [3.385, 0.056, 22.039], [8.635, 6.427, 22.342], [1.634, 2.541, 23.795], [5.064, 1.243, 20.161], [4.965, 0.072, 18.303], [8.636, 10.238, 23.859], [10.386, 5.311, 22.049], [6.991, 7.763, 19.669], [10.384, 9.091, 23.437], [1.656, 5.302, 17.545], [3.072, 4.279, 18.694], [5.135, 2.54, 23.797], [10.378, 2.587, 21.844], [6.938, 2.389, 19.623], [5.136, 4.981, 23.86], [10.398, 7.458, 19.68], [10.376, 7.838, 21.856], [8.632, 7.795, 23.817], [6.505, 1.421, 17.942], [6.884, 2.585, 21.842], [6.405, 6.802, 17.943], [8.635, 1.175, 22.327], [9.895, 10.234, 18.413], [5.137, 6.423, 22.338], [6.887, 3.834, 23.43], [0.332, 4.564, 18.832], [8.569, 8.766, 18.997], [5.972, 9.504, 16.791], [6.03, 7.319, 16.004], [3.385, 9.09, 23.434], [6.887, 5.31, 22.047], [1.636, 10.237, 23.856], [10.203, 2.891, 19.671], [5.134, 10.237, 23.856], [1.632, 7.795, 23.809], [8.637, 4.983, 23.863], [4.873, 5.302, 18.426], [3.459, 2.598, 19.699], [6.885, 9.089, 23.436], [3.507, 1.5, 18.033], [1.635, 6.424, 22.339], [6.886, 0.057, 22.042], [3.383, 7.835, 21.853], [8.589, 6.545, 20.249], [6.733, 6.034, 14.669], [7.317, 4.565, 12.582], [2.923, 0.024, 13.606], [4.787, 5.34, 12.186], [1.535, 1.471, 16.6], [5.381, 9.083, 19.65], [0.611, 3.588, 13.997], [8.426, 2.24, 16.546], [8.552, 10.485, 16.828], [10.204, 7.428, 14.471], [7.484, 3.44, 14.85], [7.644, 8.492, 15.274], [3.948, 3.397, 15.359], [6.818, 2.014, 13.18], [3.197, 1.428, 15.258], [2.965, 7.029, 13.851], [1.923, 3.76, 16.222], [10.257, 2.194, 15.37], [3.259, 6.683, 18.067]]}, "structure_after_r2SCAN": {"cell_angstrom": [10.5, 10.5, 29.0], "elements": "O Si Si Si O O O Si O O O Si Si O Si O Si Si Si O Si O O Si O O O Si Si O O O O O Si O O Si O O Si O O O O Si O O Si O O O O Si O Si O O O Si Si O O Si O O O O O O O O O O O O O O O Hf O O O Hf O O O Hf O O Hf O Hf O O O O Hf O O O Hf O O Hf O O Hf Hf Hf O O O Hf O Hf O O O O O Hf Hf Hf Hf O O O Hf Hf O O Hf O O O Hf Hf Hf O Hf O O O O O Ca O Gd O Gd Gd O Ca O O Gd Gd O Gd O O O", "tags": "0011110000011011100100011010011000111010011111001101010011111000110111101221211111121212122121112112222112212112212122121212211112221222112122211111111111111111111", "positions_angstrom": [[3.377, 3.662, 5.815], [4.443, 4.417, 6.799], [7.842, 6.072, 9.324], [6.958, 10.118, 15.6], [5.671, 7.984, 10.841], [2.552, 4.486, 13.411], [4.053, 10.207, 8.263], [3.452, 9.07, 7.26], [10.32, 10.194, 5.628], [0.429, 7.787, 6.911], [9.6, 4.135, 7.126], [4.346, 8.588, 11.515], [4.913, 0.127, 9.528], [0.727, 4.237, 5.171], [7.496, 5.131, 14.091], [4.232, 10.125, 10.928], [1.371, 8.056, 11.188], [1.226, 7.245, 8.26], [0.24, 4.218, 8.245], [4.557, 2.89, 13.088], [5.361, 7.169, 6.743], [0.87, 9.965, 8.083], [9.397, 2.346, 5.137], [6.501, 8.291, 9.471], [0.891, 1.089, 9.966], [4.699, 8.564, 6.356], [8.374, 2.616, 10.883], [9.644, 3.925, 5.539], [10.428, 0.563, 8.758], [1.332, 9.621, 11.627], [8.997, 0.268, 9.503], [4.219, 6.012, 6.676], [7.773, 5.666, 7.77], [6.551, 6.678, 5.751], [0.844, 0.703, 11.557], [5.699, 3.542, 10.688], [-0.022, 3.492, 9.623], [0.819, 9.331, 6.583], [4.333, 8.584, 13.105], [2.749, 7.837, 8.098], [1.814, 3.294, 6.017], [8.016, 7.693, 9.558], [1.729, 1.515, 12.579], [8.975, 5.731, 14.31], [6.645, 0.94, 14.714], [3.593, 3.95, 12.292], [6.019, 4.172, 6.406], [0.948, 5.666, 8.356], [8.532, 0.934, 10.926], [7.14, 0.533, 11.579], [9.992, 1.498, 7.505], [0.815, 7.194, 12.431], [1.41, 1.772, 5.607], [4.399, 3.195, 9.717], [2.364, 9.515, 6.132], [7.235, 5.285, 6.261], [3.0, 7.713, 11.122], [4.847, 1.701, 9.409], [0.728, 7.78, 9.731], [9.472, 3.866, 10.832], [5.96, 5.007, 11.358], [4.112, 3.984, 8.323], [5.928, 7.349, 8.271], [10.37, 1.303, 5.923], [8.902, 5.266, 10.197], [10.12, 4.012, 12.252], [1.483, 3.366, 7.615], [9.753, 0.657, 11.981], [6.334, 9.88, 9.235], [6.433, 5.758, 10.058], [3.182, 3.474, 10.782], [8.346, 4.826, 5.144], [10.024, 1.55, 17.905], [3.086, 5.262, 21.836], [10.085, 0.011, 21.833], [8.366, 1.29, 20.029], [6.585, 7.789, 21.646], [3.843, 7.509, 15.601], [2.953, 9.173, 17.978], [3.214, 7.829, 19.497], [4.793, 6.551, 19.974], [5.028, 4.328, 16.624], [0.2, 9.272, 19.394], [10.086, 3.788, 23.222], [1.326, 6.274, 15.464], [8.334, 2.494, 23.593], [8.042, 3.349, 18.515], [1.335, 1.125, 22.116], [0.429, 9.704, 16.669], [4.834, 7.747, 23.602], [3.086, 3.787, 23.219], [0.386, 7.094, 17.638], [4.837, 1.124, 22.116], [5.128, 3.716, 19.501], [1.447, 6.762, 20.051], [1.705, 8.734, 14.584], [3.084, 2.536, 21.632], [1.876, 8.149, 16.487], [1.289, 1.88, 19.973], [1.339, 4.934, 23.653], [3.085, 0.009, 21.83], [8.335, 6.38, 22.133], [1.335, 2.494, 23.587], [4.759, 1.177, 19.974], [4.632, 0.069, 18.103], [8.336, 10.191, 23.65], [10.086, 5.264, 21.84], [6.685, 7.704, 19.443], [10.084, 9.044, 23.228], [1.412, 5.217, 17.484], [2.815, 4.259, 18.635], [4.835, 2.493, 23.588], [10.078, 2.539, 21.635], [6.624, 2.347, 19.458], [4.836, 4.933, 23.652], [10.103, 7.44, 19.495], [10.076, 7.791, 21.647], [8.333, 7.748, 23.608], [6.176, 1.382, 17.79], [6.584, 2.537, 21.633], [6.057, 6.795, 17.69], [8.335, 1.127, 22.118], [9.547, 10.11, 18.051], [4.838, 6.376, 22.13], [6.587, 3.786, 23.221], [0.066, 4.388, 18.633], [8.213, 8.67, 18.637], [5.626, 9.609, 16.488], [5.763, 7.526, 15.829], [3.086, 9.042, 23.225], [6.587, 5.262, 21.838], [1.337, 10.189, 23.647], [9.913, 2.733, 19.496], [4.834, 10.189, 23.648], [1.333, 7.748, 23.6], [8.337, 4.935, 23.654], [4.64, 5.188, 18.269], [3.164, 2.541, 19.544], [6.586, 9.042, 23.228], [3.157, 1.438, 17.914], [1.336, 6.377, 22.13], [6.586, 0.009, 21.833], [3.083, 7.787, 21.645], [8.288, 6.534, 20.044], [6.316, 6.08, 14.617], [7.105, 4.801, 12.477], [3.0, -0.054, 13.563], [4.522, 5.36, 12.054], [1.211, 1.436, 16.342], [5.089, 9.028, 19.378], [0.308, 4.214, 14.235], [8.102, 2.374, 16.403], [8.22, 10.583, 16.515], [9.961, 7.831, 14.227], [7.384, 3.606, 14.641], [7.315, 8.67, 14.938], [3.791, 3.226, 15.26], [6.691, 2.223, 12.886], [3.112, 1.22, 15.304], [2.806, 6.912, 13.686], [1.795, 3.719, 16.144], [10.012, 2.484, 15.31], [3.02, 6.584, 17.886]]}, "run_times": ["melt and quench of 2 cells with the learned potential PET-MAD, 64 runs (163 atoms): 2,271 to 5,568 s each on 4 vCPUs (AMD EPYC, Intel Xeon).", "r²SCAN relaxation in VASP, 127 runs (163 atoms): 936 to 10,244 s each on 16 vCPUs (AMD EPYC, Intel Xeon).", "HSE06 single point in VASP, 4 runs (163 atoms): 1,462 to 2,427 s each on 16 vCPUs (AMD EPYC, Intel Xeon)."]}